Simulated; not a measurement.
{"formula": "Ni3IrZn", "space_group": "P2_1/c", "property": "orbital make-up of the electronic states", "method": {"name": "r²SCAN, with Löwdin's projections of the states", "program": "our DFT code", "known_error": "In our tests on 61 crystals, our DFT code and VASP agreed within 0.05 eV on a centre and 1 point on a share nine times in ten, but another choice of orbitals often changes a share by 10 to 60% of itself, and typically moves a centre by 0.1 eV, or by 0.3 for an early metal's d and 0.7 for a metal's p."}, "notes": ["Our DFT code projects the states on free atoms' orbitals, made orthogonal by Löwdin's method, and our own script averages over energy, so counts and shares are approximate.", "A shell's centre is the mean energy of the middle 80% of its filled states, over all its element's atoms, and its marks are the means around their 10% and 90% points. Its count includes its share of the bonds, so a formally empty shell has one too.", "In our tests against measurement (in arXiv:1505.05245 and arXiv:2007.11150), r²SCAN put the d states of Zn and Cd 1.6 to 3.2 eV too high.", "Energies are from the Fermi level, and states are counted down to −12 eV, or −17 for Zn 3d. A shell may have gaps between its marks, so its centre is a mean and needn't be a level. Weight in a distant band can pull a mark far out, and the centre too.", "Densities of states are of both spins, and are converged to about 5%, except beside narrow peaks and in dips. Those at the Fermi level are averaged over about 0.1 eV, so beside a steep edge they take in its tail.", "The rest of the states lies in shells that aren't named, such as most elements' outer s, or in no orbital, as between the atoms. Most metals' empty p shells aren't projected on, so their neighbours' counts and shares take in part of that weight.", "These states are calculated without spin–orbit coupling, which would split Ir 5d.", "The remaining notes are on the crystal's structure and ground state.", "r²SCAN can give a metal moments that are too large, or that the real one lacks, and can choose the wrong order."], "values": {"filled_shells": {"Ni 3d": {"electrons_per_atom": 8.8, "centre_eV": -1.99, "lower_mark_eV": -4.1, "upper_mark_eV": -0.6}, "Ir 5d": {"electrons_per_atom": 8.1, "centre_eV": -3.47, "lower_mark_eV": -5.8, "upper_mark_eV": -0.6}, "Zn 3d": {"electrons_per_atom": 10.0, "centre_eV": -7.44, "lower_mark_eV": -7.7, "upper_mark_eV": -6.5}}, "states_at_the_fermi_level_per_eV_per_atom": 0.77, "mean_states_per_eV_per_atom_in_ranges_from_the_fermi_level": {"−1.5 to 0 eV": 1.65, "−0.3 to 0 eV": 0.99, "0 to 0.3 eV": 0.72, "0 to 1.5 eV": 0.57}, "shares_at_the_fermi_level_percent": {"Ni 3d": 64, "Ir 5d": 25, "the rest": 10}, "states_at_the_fermi_level_per_eV_per_atom_of_its_element": {"Ni 3d": 0.83, "Ir 5d": 0.97, "Zn 3d": 0.015}}, "structure": {"cell": {"a": 5.698, "b": 7.228, "c": 8.066, "beta": 134.63}, "sites": [["Ni", "4e", 0.0093, 0.1256, 0.2544], ["Ni", "4e", 0.3988, 0.1236, 0.0459], ["Ni", "4e", 0.4008, 0.6241, 0.0499], ["Ir", "4e", 0.2003, 0.1244, 0.6549], ["Zn", "4e", 0.2027, 0.6248, 0.6566]], "relaxed_in": "r²SCAN", "starting_structure": "a calculated one from the Alexandria database"}, "ground_state": {"method": "r²SCAN", "program": "our DFT code", "energy_above_hull_meV_per_atom": 22, "magnetic_order": "ferromagnetic"}, "notes_on_the_results": {"notes": ["Within 1.5 eV of the Fermi level the density of states, per eV and atom and averaged over about 0.1 eV, is highest (2.19) at −1.35 eV. Within 1.5 eV of the Fermi level it is lowest (0.35) at the upper end of that range."]}, "run_times": {"this_property": ["Our DFT code, r²SCAN single point with density of states (20 atoms, 180 k-points, 1,296-point k-mesh for the density of states, spin-polarised): 5.6 min on 16 vCPUs (Intel Xeon)."]}}